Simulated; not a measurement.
{"material": "amorphous Zr₄₈Al₃₁Hf₂₁ oxide", "nominal_atomic_percent": {"Al": 10.9, "Hf": 7.38, "O": 64.85, "Zr": 16.87}, "how_its_cells_were_made": "The learned potential PET-MAD-S 1.6 cooled 6 melts of about 100 atoms (starting temperature 3300 to 4400 K) at 74 to 98 K/ps, with its pressure corrected to DFT's, to 45% of their starting temperature, and then to 300 K in a few ps. VASP, in r²SCAN+rVV10 without spin, then relaxed each glass's atoms and volume at 0 K. Springs kept the hot anions from pairing. So fast a quench leaves more disorder than a real glass has, and the composition may really crystallise or unmix.", "cell": "Number 5 of 6. One cell's values scatter about the glass's.", "atoms_in_the_cell": {"Al": 10, "Hf": 8, "O": 65, "Zr": 17}, "structure": {"method": "A learned potential's quench, last relaxed in r²SCAN+rVV10 by our DFT code.", "cubic_cell_side_angstrom": 10.651, "positions_angstrom": {"Al": [[7.0, 8.57, 1.9], [6.12, 1.5, 9.87], [4.17, 3.46, 4.07], [1.41, 6.25, 3.97], [1.48, 5.31, 10.14], [2.6, 1.68, 5.91], [4.79, 9.34, 0.13], [1.69, 6.45, 7.21], [3.74, 1.55, 0.86], [5.75, 0.8, 3.34]], "Hf": [[1.84, 0.72, 3.23], [10.02, 4.56, 2.29], [1.72, 7.96, 1.39], [8.97, 1.26, 4.6], [4.27, 8.63, 7.17], [6.28, 3.58, 1.68], [8.71, 1.12, 1.38], [3.35, 2.92, 8.45]], "O": [[5.76, 9.86, 2.21], [8.14, 4.63, 1.3], [6.74, 4.18, 6.51], [2.48, 9.47, 7.15], [10.51, 8.85, 1.56], [0.94, 4.48, 3.64], [2.19, 3.77, 9.84], [6.06, 9.92, 7.16], [6.51, 2.17, 8.32], [6.75, 6.54, 5.32], [8.45, 10.32, 8.83], [4.53, 2.28, 10.1], [0.53, 7.96, 4.5], [5.13, 1.84, 1.93], [9.68, 2.61, 8.77], [2.13, 9.45, 2.74], [5.88, 7.42, 7.72], [8.29, 7.3, 1.57], [0.31, 10.13, 8.17], [3.81, 8.24, 1.18], [2.55, 6.24, 0.46], [10.3, 0.66, 0.0], [2.9, 6.92, 3.2], [8.12, 5.28, 8.99], [5.66, 7.33, 2.58], [6.66, 4.14, 3.48], [6.0, 10.43, 9.94], [8.31, 8.02, 7.0], [10.36, 0.64, 3.27], [7.32, 2.18, 0.33], [6.75, 0.08, 4.85], [8.06, 1.83, 6.47], [4.51, 4.44, 8.12], [9.3, 3.35, 4.25], [0.39, 7.66, 7.15], [5.33, 2.17, 4.65], [2.0, 3.1, 6.84], [8.23, 9.85, 1.0], [0.49, 6.52, 2.3], [7.88, 8.7, 3.67], [3.37, 6.83, 7.1], [0.17, 4.6, 0.4], [2.65, 2.45, 4.3], [3.98, 1.4, 7.02], [10.04, 2.64, 1.59], [6.29, 8.06, 0.03], [4.29, 4.23, 2.44], [0.82, 5.8, 8.61], [3.46, 10.58, 0.28], [3.97, 0.2, 3.61], [1.92, 1.41, 9.21], [4.06, 8.97, 9.13], [1.35, 5.68, 5.7], [9.48, 10.25, 5.85], [9.37, 4.82, 6.62], [4.19, 4.78, 5.18], [4.88, 8.54, 5.17], [10.51, 1.92, 6.01], [5.75, 5.21, 0.51], [2.09, 1.88, 1.47], [8.78, 7.69, 9.56], [9.18, 5.94, 3.75], [1.22, 8.68, 10.17], [7.59, 1.49, 2.99], [1.74, 0.26, 5.25]], "Zr": [[2.27, 10.09, 9.15], [5.13, 5.59, 6.65], [0.4, 3.83, 5.52], [6.98, 8.92, 8.83], [9.86, 9.38, 10.32], [7.53, 6.17, 0.14], [0.67, 2.51, 10.6], [9.62, 7.85, 3.1], [7.8, 4.9, 4.83], [4.15, 8.87, 3.24], [0.64, 9.35, 6.04], [6.98, 8.6, 5.5], [9.65, 0.88, 7.69], [8.0, 3.55, 7.97], [6.01, 1.3, 6.36], [4.29, 6.14, 1.7], [9.43, 6.62, 7.84]]}}, "density": {"method": "The volume that VASP's r²SCAN+rVV10 gave after the learned potential's quench.", "known_error": "It was 4% from the measured density (root mean square) in 45 oxide glasses and dense films.", "g_per_cm3": 5.89}, "thermal_conductivity": {"method": "Calculated by the harmonic theory of Allen and Feldman, in r²SCAN+rVV10 without spin, by our plane-wave PAW DFT code. That relaxed the cell's atoms again at its volume, to 0.003 eV/Å, and found its force constants by perturbation theory, at 500 eV and Γ. They were interpolated to 4×4×4 wavevectors, with the long-ranged forces of the Born charges. A mode's diffusivity sums its couplings to the others by the heat flux, and we gave that sum's delta function a Gaussian's standard deviation of 1.2 meV, which is four spacings of the lower half of the modes. The modes have Bose–Einstein statistics, and the structure is frozen at every temperature. Anharmonicity, the long free paths of sound waves, any electrons' heat and a film's interfaces are left out.", "known_error": "It usually reads low, and it failed its check on films. For about 55 bulk oxide glasses at room temperature, it gave a median 0.8 of the measured value, and 0.65 to 1.1 for eight in ten. About a quarter of those were measured as diffusivities, which we multiplied by our own heat capacities. For 19 oxide and nitride films the median was 0.8 too, but that range was 0.5 to 1.6, and it predicted the changes between one laboratory's films no better than assuming none. In–Zn and In–Ga–Zn oxides read 0.45 to 0.75, and no oxide of Hf or Zr could be checked. Other temperatures are nearly unchecked, and the cold values can be much lower still, as Si₃N₄'s was at 100 K.", "at_300_k_w_per_m_k": 0.948, "along_x_y_and_z_at_300_k_w_per_m_k": [0.95, 0.966, 0.929], "by_temperature_w_per_m_k": {"100 K": 0.42, "150 K": 0.617, "200 K": 0.764, "250 K": 0.871, "300 K": 0.948, "400 K": 1.05, "500 K": 1.1, "600 K": 1.13}}, "dielectric_response": {"method": "Perturbation theory in r²SCAN+rVV10 by our DFT code, on a shifted 2×2×2 mesh, with the ions' part from the harmonic modes at Γ. One soft mode can dominate that part in a cell.", "known_error": "These weren't themselves checked against measurements. In 356 oxide cells both constants were a median 2% above those of a method in VASP, whose static constant erred by about 25% against measured oxides. That one was 1.6 to 1.8 times too high for five of nine films with much La or Zr, and only 0.4 to 0.6 of the four highest measured constants, those of Nb₂O₅, SrTa₂O₆, LaLuO₃ and a bismuth borate.", "electronic_dielectric_constant": 4.14, "static_dielectric_constant": 18.4, "mean_born_charges_e": {"Al": 3.07, "Hf": 4.95, "O": -2.39, "Zr": 5.02}}, "run_times": ["r²SCAN+rVV10 relaxation, perturbation theory with a field and Allen–Feldman sums in our DFT code (100 atoms): 393 s on 16 vCPUs (AMD EPYC)."]}